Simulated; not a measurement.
{"formula": "Ag3TeI", "space_group": "R3", "property": "electric field gradients and quadrupole couplings", "method": {"name": "r²SCAN+rVV10", "program": "dft", "known_error": "In our tests on 74 crystals, 83 quadrupole couplings of various elements lay typically 10% from the measured ones, and within 25% four times in five, though small ones can be far off."}, "notes": ["The gradients are for atoms at rest. Vzz is the tensor's principal value of largest size. A coupling is the size of eQVzz/h, for the isotope's tabulated quadrupole moment Q (Stone, IAEA, INDC(NDS)-0833, 2021).", "Spin–orbit coupling is left out, which can move the gradients at and beside Te and I. In our tests it moved some heavy elements' by next to nothing, and Bi's in Bi₂Se₃ by over half.", "The remaining notes are on the crystal's structure and ground state.", "r²SCAN+rVV10 puts Cu's and Ag's filled d levels too high, so such a compound's gap is typically 0.6 to 1.1 eV too narrow, and can close.", "With spin–orbit coupling a gap in r²SCAN+rVV10 is usually too narrow, so it needn't be nearer the real one than the gap without."], "structure": {"cell": {"a": 7.179, "c": 8.813}, "sites": [["Ag", "9b", 0.027, 0.2463, 0], ["Te", "3a", 0, 0, 0.2586], ["I", "3a", 0, 0, 0.6949]], "relaxed_in": "r²SCAN+rVV10", "starting_structure": "a calculated one, made by putting other elements into a structure from the Materials Project or the Crystallography Open Database and relaxing it with the learned potential PET-OMat"}, "values": {"sites": {"Ag": {"Vzz_1e21_V_per_m2": -8.28, "asymmetry": 0.39}, "Te": {"Vzz_1e21_V_per_m2": 15.6, "asymmetry": 0.0}, "I": {"Vzz_1e21_V_per_m2": 0.36, "asymmetry": 0.0, "Vzz_axis": "along c", "isotope": "127I", "quadrupole_coupling_size_MHz": 6.02, "highest_NQR_line_MHz": 1.81}}}, "ground_state": {"method": "r²SCAN+rVV10", "program": "dft", "energy_above_hull_meV_per_atom": 24, "magnetic_order": "none"}, "notes_on_the_results": {"notes": ["By Löwdin's projections, I's p orbital along the axis of Vzz holds 1.81 electrons, and the two across it 1.82 each on average. These counts move charge from anions to cations, so they compare only between sites with like neighbours, and to about 0.03 electron. In our tests an imbalance of under 0.2 electron followed the gradient poorly.", "The remaining notes are on the crystal's structure and ground state.", "Another structure of this formula, one from Alexandria in space group Pmmn, lies 20 meV per atom below the crystal."]}, "run_times": {"this_property": ["r²SCAN+rVV10 single point with electric field gradients (5 atoms, 320 k-points): 26 s on 4 vCPUs (Intel Xeon).", "r²SCAN+rVV10 single point (5 atoms, 320 k-points): 27 s on 4 vCPUs (Intel Xeon).", "Together these used 3.5 vCPU-minutes."]}}